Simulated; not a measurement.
{"formula": "Sr2SnBi4", "space_group": "I4/mmm", "property": "optical response and colour of a metal", "method": {"name": "r²SCAN+rVV10", "program": "dft", "known_error": "In our tests on 21 metals, its reflectance near 633 nm missed the measured one by 4 percentage points in the median, but by 19 to 28 in copper, TiN and AuAl₂, and in an earlier test by 38 in VN."}, "notes": ["The spectrum is that of independent particles, without local fields or spin–orbit coupling. The free electrons' damping isn't calculated, but taken as 0.1 eV. The transitions between bands are smeared by 0.1 eV, and their lifetimes, which would smooth peaks and dips, are left out.", "A reflectance is a flat surface's at normal incidence, and the colour is that of its mirror reflection in daylight. They and ε are means over polarisations. The film is free-standing and has that mean ε, and the sunlight is AM1.5G. The sphere is far smaller than the wavelength, and a value for a range is a mean over photon energy.", "The lowest plasmon is taken as the first energy at which ε₁ rises through zero with an ε₂ under 2, or under 5 if that zero is sharp. The strongest peak of energy loss can lie far higher. Over 8 eV ε₁ often grazes zero, so the plasmon can be many eV wide, and another zero could have counted. Its energy hasn't been tested against measurement."], "values": {"unscreened_plasma_energy_of_free_electrons_eV": 6.12, "least_unscreened_plasma_energy_over_polarisations_eV": 4.03, "polarisation_of_plasmon_and_onset": "across c", "lowest_plasmon_eV": 11.7, "interband_onset_eV": null, "reflectance_percent": {"450 nm": 65, "550 nm": 76, "633 nm": 79, "650 nm": 79}, "permittivity_at_633_nm": {"ε1": -17, "ε2": 10}, "interband_ε2": {"0.5 eV": 96, "0.75 eV": 40, "1 eV": 24, "1.25 eV": 19, "1.5 eV": 17, "2 eV": 8.9, "3 eV": 3.7, "5 eV": 5.2}, "plasmonic_quality_−ε1/ε2_at_633_nm": 1.7, "colour_CIELAB": {"L*": 90, "a*": -2, "b*": 8, "C*": 8}, "sunlight_absorbed_by_an_opaque_piece_percent": 23, "daylight_through_a_10_nm_film_percent": 38, "width_of_hyperbolic_range_eV": 0.0, "absorption_of_a_small_sphere_in_water_um2_per_um3": {"400 to 700 nm": 24, "700 to 1350 nm": 3.0}, "mean_interband_ε2_from_800_to_2500_nm": 33}, "structure": {"cell": {"a": 6.797, "c": 10.264}, "sites": [["Sr", "4c", 0, 0.5, 0], ["Sn", "2a", 0, 0, 0], ["Bi", "8f", 0.25, 0.25, 0.25]], "relaxed_in": "r²SCAN+rVV10", "starting_structure": "a calculated one from the Alexandria database"}, "ground_state": {"method": "r²SCAN+rVV10", "program": "dft", "energy_above_hull_meV_per_atom": 91, "magnetic_order": "none"}, "notes_on_the_results": {"notes": ["The free electrons' plasma energy is 6.12 eV (6.9 across c and 4.0 along c). The plasmon is given for light polarised across c, where the crystal conducts best. With the transitions between bands, the lowest plasmon lies at 11.70 eV, where that polarisation's ε₁ rises through zero and ε₂, with the free electrons' part, is 0.62.", "Up to 8 eV, the mean ε₂ of the transitions between bands has a local peak of 7.1 at 3.8 eV. For light polarised across c, the ε₂ of the transitions between bands is already over 1 at 0.3 eV, the lowest energy that is looked at, so no onset is given. A clear window, in which it stays under 1 just above the plasmon, is looked for only where the plasmon lies under 5 eV.", "At 633 nm, by axis, ε is −20 + 8.1i across c and −9.6 + 14i along c. Depending on the polarisation, it reflects 86% across c and 65% along c, a contrast of 21 points.", "The absorption of a small sphere of it in water has no strong, clear peak between 0.5 and 5 eV, but rises to 86 μm² per μm³ by 5 eV. The sphere's plasmon needs ε₁ near −3.5 and a small ε₂.", "From 2.83 eV to 3.77 eV, ε₁ is negative for one polarisation and positive for another. But to count as hyperbolic it has to be larger in size than ε₂ in both, and no such range is 0.05 eV wide. Within that stretch it comes nearest at 3.44 eV, where ε is −3.6 + 3.7i across c and 4.5 + 8.3i along c.", "The remaining notes are on the crystal's structure and ground state.", "The crystal's relaxation began in space group Fmmm with 7 atoms in the primitive cell, and ended within 0.03 Å of the higher symmetry of space group I4/mmm."]}, "run_times": {"this_property": ["r²SCAN+rVV10 single point with independent-particle optics (7 atoms, 245 k-points, 74 empty bands, k·p interpolation between the k-points): 28 min on 4 vCPUs (AMD EPYC)."]}}